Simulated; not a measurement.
{"formula": "Ba3V2O8", "space_group": "R-3m", "property": "the gap in a hybrid that is tuned to an exact condition in this crystal", "method": {"name": "an optimally tuned hybrid, starting from the crystal as relaxed in r²SCAN", "program": "Our DFT code; Quantum ESPRESSO 7.5 and the patched development version 8.0dev_s227 for the tuning; Wannier90 4.0.3", "run_in": "an optimally tuned hybrid with spin–orbit coupling", "in_general": "It is a PBE-based variant of Wing et al.'s hybrid (arXiv:2012.03278). Exact exchange has a share 1/ε∞ at long range. At short range it is tuned until removing an electron from a valence Wannier function costs its level's depth. Elements beyond Ni bring spin–orbit coupling. On 16 simple solids' measured cells, ours missed measured gaps by 0.13 eV on average, 0.4 at worst, allowing for omitted zero-point motion. Quantum ESPRESSO gives the energies, Wannier90 the function, pydefect the images' term and our DFT code the bands. Our own scripts find the share and the function's level and spread, and take spin–orbit coupling and off-mesh edges from a simpler hybrid.", "caveats": ["With r²SCAN's permittivity in place of a hybrid's, this version's gaps lay 0.1 eV under the published method's on average in 16 solids, and 0.3 eV under at most."]}, "notes": ["The crystal as relaxed in r²SCAN was calculated, with no atom moved, in a hybrid based on PBE whose share of exact exchange changes smoothly with the distance between electrons, from one value to another, and is half-way at 1.3 Å. That distance, set by a range parameter of 0.2 per bohr, is held fixed. Quantum ESPRESSO and Wannier90 tuned the share, and our DFT code gave the bands.", "The share at short range was tuned on a Wannier function of the topmost isolated valence bands (24 per formula unit), the one whose mean level was highest in a first trial. Its centre is at O, and its spread is 1.20 Å².", "This is the gap of a rigid lattice. Zero-point motion narrows MgO's by 0.5 eV and LiF's by 1.2 (Miglio et al., arXiv:2011.12765; Engel et al., arXiv:2205.04265)."], "structure": {"cell": {"a": 5.79, "c": 21.344}, "sites": [["Ba", "3a", 0, 0, 0], ["Ba", "6c", 0, 0, 0.2051], ["V", "6c", 0, 0, 0.4072], ["O", "6c", 0, 0, 0.3276], ["O", "18h", 0.161, 0.839, 0.5657]], "relaxed_in": "r²SCAN", "starting_structure": "a measured one from the Crystallography Open Database"}, "values": {"band_gap_by_the_optimally_tuned_hybrid_in_eV": 6.1, "excess_of_the_least_direct_gap_over_the_band_gap_by_the_optimally_tuned_hybrid_in_eV": 0.18, "tuned_share_of_exact_exchange_at_short_range_in_%": 22, "spread_of_the_Wannier_function_that_it's_tuned_on_in_Å²": 1.2}, "notes_on_the_results": {"notes": ["At long range the share is 27.2%, the inverse of the electronic permittivity, which by perturbation theory in r²SCAN is 3.68, the mean of the principal values 3.67, 3.67 and 3.71.", "In exact theory, taking an electron out of the highest filled level costs just that level's depth. A solid's bands are too spread out to show whether a hybrid obeys this, so it is asked of the function. In a cell of 52 atoms, with 0.60 eV added for the hole's periodic images, taking the electron out cost 0.04 eV more than the depth at a share of 21%, and 0.36 eV less than the depth at a share of 31%. A straight line through those gives the tuned share, 22.0%. An error of a tenth in the images' term would move that by 1.5 points.", "Band gap in the tuned hybrid, with spin–orbit coupling: 6.10 eV, indirect, from the zone-boundary point k = (0, 0, 1.5) to the zone-boundary point k = (0.5, 0, 0.5). The least direct gap is 6.29 eV, at the zone-boundary point k = (0.5, 0, 0.5). Without the coupling the band gap is 6.12 eV. Here k is in the reciprocal axes of the conventional cell."]}, "run_times": {"this_calculation": ["Our DFT code, r²SCAN DFPT permittivity and Born charges with their ground state (13 atoms, 4×4×4 k-mesh, further k-points of its own for the field's response): 6 s on 16 vCPUs (AMD EPYC).", "pydefect, image-charge correction: 1 s on 4 vCPUs (AMD EPYC).", "Our DFT code, PBE-based global hybrid single point with band energies (13 atoms, 25 k-points, bands at 4 k-points): 33 s on 16 vCPUs (Intel Xeon).", "Our DFT code, range-separated hybrid single point (13 atoms, 25 k-points): 9 s on 16 vCPUs (AMD EPYC).", "Our DFT code, r²SCAN+SOC single point with band energies (13 atoms, 36 k-points, with a search for the band edges over many further k-points): 3 s on one H100 GPU.", "Our DFT code, PBE-based global hybrid+SOC single point with band energies (13 atoms, 25 k-points, bands at 2 k-points): 77 s on 16 vCPUs (AMD EPYC)."]}}